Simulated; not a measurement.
{"series": "Bi in the voids of amorphous mononitrides", "what_changes": "the metal", "about": "These values are gathered from the members' own records, and the series may have further members that aren't given here. A pair of members is compared in the methods that have both. The methods disagree on it if two put it in opposite orders, each by more than any stated margin, and it's otherwise too close to tell if one is within that margin. Signs are counted likewise. A percentage is null where the mean size is within the margin. Agreement between methods doesn't show that they're right.", "quantities": [{"quantity": "the mean solution energy of an extra atom that was put into a void, against its element, in eV", "methods_and_checks": ["Plane-wave PAW DFT, on paths that a learned potential proposed, in cells of 100 to 120 atoms that learned potentials quenched. The other methods are single points on them, and PBEsol's and RPBE's are scaled to their own volumes. This missed its check. It rests on three loose measurements of Cu's activation energy, with a mark of 25% on average. The last probably includes the energy of solution, and our mean top over the element is 58% under it. We found no value that we could use for amorphous Ta–N, Ta–Si–N, Ti–Si–N, W–N or a carbide. In 32 scored cases in metallic glasses the same barrier was on average 53% off, and too low in all. So these single hops' barriers and rates shouldn't be taken for those of long-range diffusion. No solution energy was checked. Sites differ, so in nitrides and carbides a case's mean solution energy has a standard error of about 0.24 eV (34% of its typical size), and its mean barrier one of 0.23 eV (18%). In other hosts those are 0.16 eV (26%) and 0.18 eV (16%)."], "members": [{"member": "amorphous TiN", "note": "In 1 of 4 places it took a host atom's site. Its record has doubts on 3 of 4 places.", "r²SCAN": 2.24, "PBEsol": 1.82, "RPBE": 2.37}, {"member": "amorphous VN"}, {"member": "amorphous NbN", "note": "In 3 of 6 places it took a host atom's site. Its record has doubts on 2 of 6 places.", "r²SCAN": 2.25, "PBEsol": 1.88, "RPBE": 2.37}, {"member": "amorphous MoN", "note": "In 1 of 6 places it took a host atom's site. Its record has doubts on 1 of 6 places.", "r²SCAN": 1.93, "PBEsol": 1.36, "RPBE": 2.2}, {"member": "amorphous TaN", "note": "Its record has doubts on 2 of 6 places.", "r²SCAN": 2.53, "PBEsol": 2.1, "RPBE": 2.59}, {"member": "amorphous WN", "note": "Its record has doubts on 2 of 6 places.", "r²SCAN": 2.2, "PBEsol": 1.57, "RPBE": 2.27}]}, {"quantity": "the mean barrier of the lowest single hop that was found from where it came to rest, in eV", "methods_and_checks": ["Plane-wave PAW DFT, on paths that a learned potential proposed, in cells of 100 to 120 atoms that learned potentials quenched. The other methods are single points on them, and PBEsol's and RPBE's are scaled to their own volumes. This missed its check. It rests on three loose measurements of Cu's activation energy, with a mark of 25% on average. The last probably includes the energy of solution, and our mean top over the element is 58% under it. We found no value that we could use for amorphous Ta–N, Ta–Si–N, Ti–Si–N, W–N or a carbide. In 32 scored cases in metallic glasses the same barrier was on average 53% off, and too low in all. So these single hops' barriers and rates shouldn't be taken for those of long-range diffusion. No solution energy was checked. Sites differ, so in nitrides and carbides a case's mean solution energy has a standard error of about 0.24 eV (34% of its typical size), and its mean barrier one of 0.23 eV (18%). In other hosts those are 0.16 eV (26%) and 0.18 eV (16%)."], "members": [{"member": "amorphous TiN", "note": "In 1 of 4 places it took a host atom's site. Its record has doubts on 3 of 4 places.", "r²SCAN": 2.29, "PBEsol": 2.19, "RPBE": 2.04}, {"member": "amorphous VN"}, {"member": "amorphous NbN", "note": "In 3 of 6 places it took a host atom's site. Its record has doubts on 2 of 6 places.", "r²SCAN": 3.06, "PBEsol": 3.18, "RPBE": 2.9}, {"member": "amorphous MoN", "note": "In 1 of 6 places it took a host atom's site. Its record has doubts on 1 of 6 places.", "r²SCAN": 2.21, "PBEsol": 2.1, "RPBE": 1.9}, {"member": "amorphous TaN", "note": "Its record has doubts on 2 of 6 places.", "r²SCAN": 3.1, "PBEsol": 3.02, "RPBE": 2.77}, {"member": "amorphous WN", "note": "Its record has doubts on 2 of 6 places.", "r²SCAN": 2.65, "PBEsol": 2.69, "RPBE": 2.43}]}, {"quantity": "the mean energy at that hop's top, against the guest's element, in eV", "methods_and_checks": ["Plane-wave PAW DFT, on paths that a learned potential proposed, in cells of 100 to 120 atoms that learned potentials quenched. The other methods are single points on them, and PBEsol's and RPBE's are scaled to their own volumes. This missed its check. It rests on three loose measurements of Cu's activation energy, with a mark of 25% on average. The last probably includes the energy of solution, and our mean top over the element is 58% under it. We found no value that we could use for amorphous Ta–N, Ta–Si–N, Ti–Si–N, W–N or a carbide. In 32 scored cases in metallic glasses the same barrier was on average 53% off, and too low in all. So these single hops' barriers and rates shouldn't be taken for those of long-range diffusion. No solution energy was checked. Sites differ, so in nitrides and carbides a case's mean solution energy has a standard error of about 0.24 eV (34% of its typical size), and its mean barrier one of 0.23 eV (18%). In other hosts those are 0.16 eV (26%) and 0.18 eV (16%)."], "members": [{"member": "amorphous TiN", "note": "In 1 of 4 places it took a host atom's site. Its record has doubts on 3 of 4 places.", "r²SCAN": 4.53, "PBEsol": 4.01, "RPBE": 4.41}, {"member": "amorphous VN"}, {"member": "amorphous NbN", "note": "In 3 of 6 places it took a host atom's site. Its record has doubts on 2 of 6 places.", "r²SCAN": 5.32, "PBEsol": 5.06, "RPBE": 5.27}, {"member": "amorphous MoN", "note": "In 1 of 6 places it took a host atom's site. Its record has doubts on 1 of 6 places.", "r²SCAN": 4.14, "PBEsol": 3.46, "RPBE": 4.11}, {"member": "amorphous TaN", "note": "Its record has doubts on 2 of 6 places.", "r²SCAN": 5.63, "PBEsol": 5.12, "RPBE": 5.36}, {"member": "amorphous WN", "note": "Its record has doubts on 2 of 6 places.", "r²SCAN": 4.85, "PBEsol": 4.26, "RPBE": 4.7}]}]}